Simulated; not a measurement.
{"molecule": "ZnEt2(NMe3)", "what": "How diethyl(trimethylamine)zinc ionises, takes up an electron and breaks into ions, in the gas", "formula": "C7H19NZn", "ligands": {"Et": "ethyl", "NMe3": "trimethylamine"}, "about": "Each species is calculated as one molecule in vacuum, in its lowest form found. Molecules are chosen to fill series, and some have never been made.", "series": ["The ions of Zn(NMe3)X2, in the gas", "The ions of ZnEt2L (L neutral), in the gas", "Ions by the loss of X from Zn(NMe3)X2, in the gas", "Ions by the loss of Et from ZnEt2L (L neutral), in the gas", "Ions by the loss of NMe3 from Zn(NMe3)X2, in the gas", "Ions by the loss of L from ZnEt2L (L neutral), in the gas"], "method": {"program": "PySCF 2.15.1, with density fitting. Our own code converges most of its orbitals, by direct minimisation, moves the atoms, and does some of its sums in a faster order.", "structures": "Relaxed in ωB97X-D3(BJ) and def2-TZVP (def2-SVP on C and H past 12 atoms), with core potentials beyond Kr, and with diffuse s and p functions for an anion. Differences of its forces gave the harmonic vibrations. Hirshfeld's charges and spins rest on spherical, spin-restricted Hartree–Fock atoms in their ground configurations, with fractional fillings.", "search": "A neutral's shapes, conformers and spins were searched with the learned potential OrbMol-v2, and then with DFT. Each ion was relaxed in its likely spins, first in def2-SVP, from the neutral's structure, from forms that the potential proposed and, with up to 8 atoms, from stretched and bent ones. It's the lowest form that any start reached, even if its bonds changed. Other isomers weren't searched for, and may lie lower.", "energies": "Differences of single points on those structures, with all electrons and scalar relativity (X2C), in x2c-TZVPPall with diffuse s, p and d functions (on H, x2c-TZVPall with a diffuse s). Each electronic state is the lowest found in ωB97X-D3(BJ), and the other methods start from it. Open shells are unrestricted, and so is a singlet where that was found to lower it. The main method is ωB97M-V, whose VV10 term is added after convergence, and B2GP-PLYP is a double hybrid. Each species has the spin that is lowest in ωB97M-V, unless all three other functionals put another lower. PBE0, and r²SCAN more so, tend to spread a hole or an extra electron too widely, which makes such ions too stable. An anion counts only if it holds its electron, in ωB97M-V and at its own structure, since the energy of one that doesn't depends on the basis.", "shared_terms": "Every method's value includes the same spin–orbit shift, from two-component X2C with Boettger's screening, in a split-valence basis, with 30% exact and 70% non-collinear Slater exchange, whose spin part is scaled where a transition metal's spin would otherwise change. In tests that scaling itself lowered a state by up to 0.14 eV (2% of an ionisation energy), and which states had it isn't recorded. The shift can also miss much of a degenerate level's lowering, which matters most in small radicals of heavy metals. Adiabatic values and thresholds are for 0 K, with the same unscaled zero-point energies. Vertical ones have none. An affinity is positive where the anion lies below the neutral.", "neutrals_whose_search_was_refined_in_PBE0-D3(BJ)_in_dft": ["ZnEt2(NMe3)", "C2H5", "ZnEt2", "NMe3"]}, "checks_against_measurements": ["On 58 measured vertical ionisation energies of main-group molecules (all closed-shell, and mostly halides, hydrides and organics), ωB97M-V is off by a mean of 0.14 eV (1.3%), which passes the limit of 3% that was set beforehand, as do its trends. It had no case like this one, so this counts as unchecked.", "On 34 measured adiabatic ionisation energies of main-group molecules (mostly small hydrides, halides and alkyls, and none of Ga, In, Sn or Zn), ωB97M-V is off by a mean of 0.16 eV (1.6%), which passes the limit of 3% that was set beforehand, as do its trends. It had no case like this one, so this counts as unchecked.", "On 16 measured thresholds of dissociative ionisation (of halomethanes, three hydrides and three carbonyls), ωB97M-V is off by a mean of 0.25 eV (2.1%), which passes the limit of 3% that was set beforehand, as do its trends. It had no case like this one, so this counts as unchecked.", "Vertical affinities and the other thresholds have no check of their own."], "check_of_the_search": "120 of these molecules, of up to 25 atoms, were drawn at random and calculated again from other starts, with twice the search. Of 63 main-group ones, 59 kept their ionisation energies and adiabatic affinity within 0.05 eV (about 0.5% of an ionisation energy), and in 1 a value changed by over 0.2 eV or only one search found the ion. Of 57 with a transition metal, 54 kept their ionisation energies and adiabatic affinity within 0.05 eV (about 0.5% of an ionisation energy), and in none a value changed by over 0.2 eV or only one search found the ion.", "check_in_a_second_code": "Psi4 1.11 repeated ωB97M-V's single points for 56 small molecules drawn at random, from its own first guess and with no search for the electronic state. Of 99 adiabatic ionisation energies and affinities, 88 agree within 0.02 eV (about 0.2% of an ionisation energy, or 1% of an affinity), and 9 differ by over 0.1 eV. In 8 of those Psi4's total energies are the higher, as they would be if it stopped in a higher state. The median difference is 0.3 meV. ", "ionisation": {"vertical_ionisation_energy": {"eV": {"ωB97M-V": 7.88, "PBE0-D3(BJ)": 7.56, "r²SCAN-D4": 7.43, "B2GP-PLYP-D3(BJ)": 7.74}, "agreement": "They agree on its sign, and span 0.45 eV (6% of ωB97M-V's).", "of_which_eV": {"spin–orbit": 0.0}}, "adiabatic_ionisation_energy": {"eV": {"ωB97M-V": 7.02, "PBE0-D3(BJ)": 6.82, "r²SCAN-D4": 6.71, "B2GP-PLYP-D3(BJ)": 6.9}, "agreement": "They agree on its sign, and span 0.31 eV (4% of ωB97M-V's).", "of_which_eV": {"zero-point": -0.01, "spin–orbit": 0.0}}, "the_ion's_relaxation_from_the_neutral's_structure_in_ωB97M-V_eV": -0.86, "the_orbital_that_is_emptied_in_ωB97M-V": {"percent_on": {"C 2p": 78, "H 1s": 10, "C 2s": 6, "beyond the free atoms' filled and partly filled shells": 4}, "rms_radius_Å": 2.2, "without_that_electron_it_is_a": "doublet"}}, "attachment": {"notes": ["At the neutral's structure, ZnEt2(NMe3)⁻ isn't bound in these calculations, so no vertical affinity is given.", "No form of ZnEt2(NMe3)⁻ was found that holds its electron and lies less than 1 eV above ZnEt2(NMe3), in ωB97X-D3(BJ) and without zero-point energy.", "With its dipole of 4.0 D in ωB97M-V, the neutral may hold an electron very weakly at its own structure, farther out than these bases reach."]}, "breaking": {"a_threshold_is": "The least energy that an electron has to bring, for two parts at rest in their lowest forms. An ion can appear later than that, since no barrier or rate of breaking is calculated, and attachment happens only at the molecule's resonances, which aren't calculated either. A negative threshold means that the step gives out energy. To break a bond into neutrals or an ion pair, an electron usually has to excite the molecule first, which can take several eV more than the energy given. Only the breaks that are listed were calculated, and another, such as one within a ligand or the loss of H2 or HX, may need less.", "breaks": [{"parts": [{"species": "ZnEt(NMe3)", "name": "ethyl(trimethylamine)zinc", "spins": {"ZnEt(NMe3)": "doublet", "ZnEt(NMe3)⁺": "singlet", "ZnEt(NMe3)⁻": "singlet"}, "in_ωB97M-V_eV": {"adiabatic ionisation energy": 4.63, "adiabatic electron affinity, to ZnEt(NMe3)⁻ (as loosely held pieces)": 0.59}, "notes": ["ZnEt(NMe3)⁻ has 1 stretched or broken Zn–N bond (4.51 Å). Without the long bond, its pieces are C2H5Zn (Hirshfeld charge -0.90) and C3H9N (Hirshfeld charge -0.10).", "In ωB97M-V the form found of ZnEt(NMe3)⁻ lies 0.89 eV above Zn(NMe2)⁻ and C3H8, which were calculated separately, so it's at best metastable, and a loose complex of those would be lower."]}, {"species": "C2H5", "name": "ethyl radical", "spins": {"C2H5": "doublet", "C2H5⁺": "singlet", "C2H5⁻": "singlet"}, "in_ωB97M-V_eV": {"adiabatic ionisation energy": 7.99, "adiabatic electron affinity": -0.24}}], "thresholds": [{"bond dissociation energy at 0 K": "ZnEt2(NMe3) → ZnEt(NMe3) + C2H5", "eV": {"ωB97M-V": 2.92, "PBE0-D3(BJ)": 2.74, "r²SCAN-D4": 2.63, "B2GP-PLYP-D3(BJ)": 2.83}, "agreement": "They agree on its sign, and span 0.29 eV (10% of ωB97M-V's).", "of_which_eV": {"zero-point": -0.15, "spin–orbit": 0.0}}, {"dissociative ionisation": "e⁻ + ZnEt2(NMe3) → ZnEt(NMe3)⁺ + C2H5 + 2 e⁻", "eV": {"ωB97M-V": 7.55, "PBE0-D3(BJ)": 7.4, "r²SCAN-D4": 7.34, "B2GP-PLYP-D3(BJ)": 7.4}, "agreement": "They agree on its sign, and span 0.21 eV (3% of ωB97M-V's).", "of_which_eV": {"zero-point": -0.09, "spin–orbit": 0.0}, "dissociation_energy_of_ZnEt2(NMe3)⁺_into_these_in_ωB97M-V_eV": 0.54}, {"dissociative ionisation": "e⁻ + ZnEt2(NMe3) → ZnEt(NMe3) + C2H5⁺ + 2 e⁻", "eV": {"ωB97M-V": 10.91, "PBE0-D3(BJ)": 10.91, "r²SCAN-D4": 10.91, "B2GP-PLYP-D3(BJ)": 10.92}, "agreement": "They agree on its sign, and span 0.01 eV (0% of ωB97M-V's).", "of_which_eV": {"zero-point": -0.12, "spin–orbit": 0.0}, "dissociation_energy_of_ZnEt2(NMe3)⁺_into_these_in_ωB97M-V_eV": 3.9}, {"dissociative attachment": "e⁻ + ZnEt2(NMe3) → ZnEt(NMe3)⁻ (as loosely held pieces) + C2H5", "eV": {"ωB97M-V": 2.32, "PBE0-D3(BJ)": 2.21, "r²SCAN-D4": 2.15, "B2GP-PLYP-D3(BJ)": 2.33}, "agreement": "They agree on its sign, and span 0.18 eV (8% of ωB97M-V's).", "of_which_eV": {"zero-point": -0.25, "spin–orbit": 0.0}}, {"dissociative attachment": "e⁻ + ZnEt2(NMe3) → ZnEt(NMe3) + C2H5⁻", "eV": {"ωB97M-V": 3.16, "PBE0-D3(BJ)": 3.13, "r²SCAN-D4": 3.07, "B2GP-PLYP-D3(BJ)": 3.17}, "agreement": "They agree on its sign, and span 0.10 eV (3% of ωB97M-V's).", "of_which_eV": {"zero-point": -0.19, "spin–orbit": 0.0}}, {"ion pair": "e⁻ + ZnEt2(NMe3) → ZnEt(NMe3)⁺ + C2H5⁻ + e⁻", "eV": {"ωB97M-V": 7.8, "PBE0-D3(BJ)": 7.79, "r²SCAN-D4": 7.78, "B2GP-PLYP-D3(BJ)": 7.74}, "agreement": "They agree on its sign, and span 0.06 eV (1% of ωB97M-V's).", "of_which_eV": {"zero-point": -0.13, "spin–orbit": 0.0}}]}, {"parts": [{"species": "ZnEt2", "name": "diethylzinc (DEZ)", "spins": {"ZnEt2": "singlet", "ZnEt2⁺": "doublet"}, "in_ωB97M-V_eV": {"adiabatic ionisation energy": 8.19}, "notes": ["The lowest form found of ZnEt2⁻ doesn't hold its electron in ωB97M-V."]}, {"species": "NMe3", "name": "trimethylamine", "spins": {"NMe3": "singlet", "NMe3⁺": "doublet"}, "in_ωB97M-V_eV": {"adiabatic ionisation energy": 7.72}, "notes": ["No form of NMe3⁻ was found that holds its electron and lies less than 1 eV above NMe3, in ωB97X-D3(BJ) and without zero-point energy."]}], "thresholds": [{"bond dissociation energy at 0 K": "ZnEt2(NMe3) → ZnEt2 + NMe3", "eV": {"ωB97M-V": 0.45, "PBE0-D3(BJ)": 0.41, "r²SCAN-D4": 0.45, "B2GP-PLYP-D3(BJ)": 0.46}, "agreement": "They agree on its sign, and span 0.05 eV (11% of ωB97M-V's).", "of_which_eV": {"zero-point": -0.05, "spin–orbit": 0.0}}, {"dissociative ionisation": "e⁻ + ZnEt2(NMe3) → ZnEt2⁺ + NMe3 + 2 e⁻", "eV": {"ωB97M-V": 8.64, "PBE0-D3(BJ)": 8.32, "r²SCAN-D4": 8.26, "B2GP-PLYP-D3(BJ)": 8.55}, "agreement": "They agree on its sign, and span 0.38 eV (4% of ωB97M-V's).", "of_which_eV": {"zero-point": -0.12, "spin–orbit": 0.0}, "dissociation_energy_of_ZnEt2(NMe3)⁺_into_these_in_ωB97M-V_eV": 1.62}, {"dissociative ionisation": "e⁻ + ZnEt2(NMe3) → ZnEt2 + NMe3⁺ + 2 e⁻", "eV": {"ωB97M-V": 8.17, "PBE0-D3(BJ)": 7.97, "r²SCAN-D4": 7.92, "B2GP-PLYP-D3(BJ)": 8.16}, "agreement": "They agree on its sign, and span 0.25 eV (3% of ωB97M-V's).", "of_which_eV": {"zero-point": -0.1, "spin–orbit": 0.0}, "dissociation_energy_of_ZnEt2(NMe3)⁺_into_these_in_ωB97M-V_eV": 1.16}]}], "notes": ["In ωB97M-V the lowest dissociative ionisation here is e⁻ + ZnEt2(NMe3) → ZnEt(NMe3)⁺ + C2H5 + 2 e⁻, at 7.55 eV. It's the lowest in the other methods too.", "In ωB97M-V the lowest dissociative attachment here is e⁻ + ZnEt2(NMe3) → ZnEt(NMe3)⁻ (as loosely held pieces) + C2H5, at 2.32 eV. It's the lowest in the other methods too.", "Of the thresholds given, the lowest whose ion keeps its own bonds is e⁻ + ZnEt2(NMe3) → ZnEt(NMe3) + C2H5⁻, at 3.16 eV."]}, "structures": [{"species": "ZnEt2(NMe3)", "spin": "singlet", "in_ωB97X-D3(BJ)": {"parts": [{"part": "Zn", "count": 1, "Hirshfeld_charge_e": 0.41}, {"part": "Et", "count": 2, "distances_Å": {"Zn–C": 1.983}, "Hirshfeld_charge_e": -0.29}, {"part": "NMe3", "count": 1, "distances_Å": {"Zn–N": 2.294}, "Hirshfeld_charge_e": 0.18}], "angles_degrees": {"C–Zn–C": [155], "C–Zn–N": [102]}, "zero_point_energy_eV": 6.869, "atoms_Å": "Zn 0.000 0.000 0.000; C 1.852 -1.275 -1.949; C 1.481 0.075 -1.316; H 2.680 -1.199 -2.678; H 2.163 -2.011 -1.188; H 0.997 -1.722 -2.483; H 1.218 0.795 -2.114; H 2.377 0.509 -0.829; C -1.569 -2.389 0.829; C -1.438 -0.874 1.049; H -2.379 -2.845 1.428; H -1.777 -2.630 -0.227; H -0.638 -2.921 1.092; H -1.274 -0.674 2.126; H -2.403 -0.385 0.816; C -1.344 2.499 1.314; N -0.006 2.131 0.848; C 0.480 3.087 -0.148; C 0.927 2.034 1.972; H -1.348 3.500 1.788; H -1.699 1.756 2.041; H -2.041 2.508 0.464; H 1.472 2.779 -0.503; H -0.204 3.100 -1.010; H 0.545 4.111 0.269; H 0.563 1.282 2.688; H 1.915 1.717 1.604; H 1.039 3.001 2.500"}}, {"species": "ZnEt2(NMe3)⁺", "spin": "doublet", "⟨S²⟩_in_ωB97M-V": 0.76, "starts_relaxed": {"by the learned potential": 30, "by DFT": 3}, "in_ωB97X-D3(BJ)": {"parts": [{"part": "Zn", "count": 1, "Hirshfeld_charge_e": 0.52, "Hirshfeld_spin": 0.12}, {"part": "Et", "count": 1, "distances_Å": {"Zn–C": 2.268}, "Hirshfeld_charge_e": 0.17, "Hirshfeld_spin": 0.73}, {"part": "Et", "count": 1, "distances_Å": {"Zn–C": 1.964}, "Hirshfeld_charge_e": -0.09, "Hirshfeld_spin": 0.14}, {"part": "NMe3", "count": 1, "distances_Å": {"Zn–N": 2.028}, "Hirshfeld_charge_e": 0.4, "Hirshfeld_spin": 0.02}], "angles_degrees": {"C–Zn–C": [107], "C–Zn–N": [106, 146]}, "zero_point_energy_eV": 6.86, "atoms_Å": "Zn 0.000 0.000 0.000; C -1.806 -1.486 1.903; C -1.247 -1.811 0.555; H -2.481 -2.307 2.217; H -1.032 -1.403 2.682; H -2.413 -0.568 1.893; H -1.925 -1.760 -0.306; H -0.476 -2.591 0.487; C -2.626 0.931 -1.031; C -1.244 1.402 -0.584; H -3.172 0.417 -0.224; H -3.250 1.784 -1.342; H -2.572 0.242 -1.890; H -0.724 1.939 -1.395; H -1.317 2.106 0.264; C 2.085 -1.030 1.744; N 1.930 -0.499 0.369; C 2.730 0.744 0.218; C 2.379 -1.508 -0.620; H 3.144 -1.256 1.950; H 1.733 -0.286 2.472; H 1.498 -1.953 1.855; H 3.798 0.535 0.392; H 2.389 1.495 0.944; H 2.605 1.144 -0.799; H 1.784 -2.426 -0.514; H 3.442 -1.754 -0.461; H 2.256 -1.112 -1.638"}}], "run_times": ["ωB97X-D3(BJ) relaxations of a neutral species, with its vibrations, and its single points in four functionals and with spin–orbit coupling, and its ions at that structure, its Hartree–Fock orbitals and its dipole in small fields, in PySCF (28 atoms): 894 s on 16 vCPUs (AMD EPYC).", "search over the ions' shapes, conformers and spins, with the learned potential OrbMol-v2, 5 runs (7 to 28 atoms): 40 to 229 s each on 4 vCPUs (AMD EPYC).", "ωB97X-D3(BJ) relaxations of a cation, with its vibrations, and its single points in four functionals and with spin–orbit coupling, in PySCF (28 atoms): 1,502 s on 16 vCPUs (AMD EPYC).", "ωB97X-D3(BJ) relaxations of an anion, in PySCF (28 atoms): 637 s on 16 vCPUs (AMD EPYC).", "search over shapes, conformers and spins, with the learned potential OrbMol-v2 (21 atoms): 91 s on 4 vCPUs (AMD EPYC).", "ωB97X-D3(BJ) relaxations of a neutral species, with its vibrations, and its single points in four functionals and with spin–orbit coupling, and its ions at that structure, its Hartree–Fock orbitals and its dipole in small fields, in PySCF (21 atoms): 1,409 s on 8 vCPUs (AMD EPYC).", "ωB97X-D3(BJ) relaxations of a cation, with its vibrations, and its single points in four functionals and with spin–orbit coupling, in PySCF (21 atoms): 747 s on 8 vCPUs (AMD EPYC).", "ωB97X-D3(BJ) relaxations of an anion, with its vibrations, and its single points in four functionals and with spin–orbit coupling, in PySCF (21 atoms): 1,132 s on 8 vCPUs (AMD EPYC).", "ωB97X-D3(BJ) relaxations of a neutral species, with its vibrations, and its single points in four functionals and with spin–orbit coupling, and its ions at that structure, its Hartree–Fock orbitals and its dipole in small fields, in PySCF, 3 runs (7 to 15 atoms): 108 to 536 s each on 4 vCPUs (AMD EPYC).", "ωB97X-D3(BJ) relaxations of a cation, with its vibrations, and its single points in four functionals and with spin–orbit coupling, in PySCF, 3 runs (7 to 15 atoms): 83 to 761 s each on 4 vCPUs (AMD EPYC).", "ωB97X-D3(BJ) relaxations of an anion, with its vibrations, and its single points in four functionals and with spin–orbit coupling, in PySCF (7 atoms): 101 s on 4 vCPUs (Intel Xeon).", "ωB97X-D3(BJ) relaxations of an anion, in PySCF, 2 runs (13 to 15 atoms): 129 to 1,049 s each on 4 vCPUs (AMD EPYC)."]}